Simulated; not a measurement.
{"series": "A free film of a compound in the phase monoclinic (P2₁/c) with (-111) faces, 8 layers of cations thick, with its lattice free, bare", "what_changes": "the compound", "about": "These values are gathered from the members' own records, and the series may have further members that aren't given here. A pair of members is compared in the methods that have both. The methods disagree on it if two put it in opposite orders, each by more than any stated margin, and it's otherwise too close to tell if one is within that margin. Signs are counted likewise. A percentage is null where the mean size is within the margin. Agreement between methods doesn't show that they're right.", "quantities": [{"quantity": "the mean surface energy of its two faces, in J/m²", "methods_and_checks": ["Single points, in VASP unless another code is named, on r²SCAN+rVV10 structures that the learned potential PET-MAD searched, at 0 K with static nuclei. One-shot HSE06 is HSE06's energy and levels on r²SCAN+rVV10's orbitals, without self-consistency. r²SCAN+rVV10's bare surface energies, as means over Wulff shapes, against 17 measured on oxides, nearly all by calorimetry on powders: 28% off on average (our mark is 25%), and 7 are too large in size; the changes between them are 79% off (mark 50%), and 37 of 49 go the right way. This missed our marks. The measurements disagree too: monoclinic ZrO2 has 3.45 J/m² by its heat of solution (Radha et al., 2009), and 1.93 by that of adsorbing water (Drazin and Castro, 2015). r²SCAN+rVV10's shifts of the outer atoms, against 18 from diffraction on TiO2, Al2O3, MgO and ZnO: 64% off on average (our mark is 40%), and 12 are too large in size; 16 of 18 have the right sign. This missed our marks. A search with twice the effort, from another seed, found a lower form, by over 0.02 J/m², in 0 of 40 bare films that keep their phase. The largest gain was 0.00 J/m², or 0% of their mean surface energy. The records give the forms so found, but a film with no such start may have missed as much."], "members": [{"member": "HfO2", "r²SCAN+rVV10": 1.484, "r²SCAN": 1.256, "PBEsol": 1.155, "LDA": 1.325, "one-shot HSE06": 1.111}, {"member": "ZrO2", "r²SCAN+rVV10": 1.343, "r²SCAN": 1.133, "PBEsol": 1.043, "LDA": 1.213, "one-shot HSE06": 1.021}, {"member": "Hf0.5Zr0.5O2", "r²SCAN+rVV10": 1.409, "r²SCAN": 1.19, "PBEsol": 1.096, "LDA": 1.267, "one-shot HSE06": 1.067}], "agreement": {"margin": 0.02, "all methods": {"on_each_member's_sign": {"agree": 3, "disagree": 0}, "on_each_pair's_order": {"agree": 3, "disagree": 0}}, "r²SCAN against r²SCAN+rVV10": {"on_each_member's_sign": {"agree": 3, "disagree": 0}, "on_each_pair's_order": {"agree": 3, "disagree": 0}, "mean_difference": -0.219, "mean_absolute_difference_as_percent_of_the_mean_size": 15.5, "mean_absolute_difference_in_changes_between_members_as_percent_of_their_mean_size": 12.8}, "PBEsol against r²SCAN+rVV10": {"on_each_member's_sign": {"agree": 3, "disagree": 0}, "on_each_pair's_order": {"agree": 3, "disagree": 0}, "mean_difference": -0.314, "mean_absolute_difference_as_percent_of_the_mean_size": 22.2, "mean_absolute_difference_in_changes_between_members_as_percent_of_their_mean_size": 20.6}, "LDA against r²SCAN+rVV10": {"on_each_member's_sign": {"agree": 3, "disagree": 0}, "on_each_pair's_order": {"agree": 3, "disagree": 0}, "mean_difference": -0.144, "mean_absolute_difference_as_percent_of_the_mean_size": 10.2, "mean_absolute_difference_in_changes_between_members_as_percent_of_their_mean_size": 20.6}, "one-shot HSE06 against r²SCAN+rVV10": {"on_each_member's_sign": {"agree": 3, "disagree": 0}, "on_each_pair's_order": {"agree": 3, "disagree": 0}, "mean_difference": -0.346, "mean_absolute_difference_as_percent_of_the_mean_size": 24.5, "mean_absolute_difference_in_changes_between_members_as_percent_of_their_mean_size": 36.2}}}, {"quantity": "the film's energy over the compound's usual crystal, in meV per cation", "methods_and_checks": ["Single points, in VASP unless another code is named, on r²SCAN+rVV10 structures that the learned potential PET-MAD searched, at 0 K with static nuclei. One-shot HSE06 is HSE06's energy and levels on r²SCAN+rVV10's orbitals, without self-consistency. r²SCAN+rVV10's bare surface energies, as means over Wulff shapes, against 17 measured on oxides, nearly all by calorimetry on powders: 28% off on average (our mark is 25%), and 7 are too large in size; the changes between them are 79% off (mark 50%), and 37 of 49 go the right way. This missed our marks. The measurements disagree too: monoclinic ZrO2 has 3.45 J/m² by its heat of solution (Radha et al., 2009), and 1.93 by that of adsorbing water (Drazin and Castro, 2015). r²SCAN+rVV10's shifts of the outer atoms, against 18 from diffraction on TiO2, Al2O3, MgO and ZnO: 64% off on average (our mark is 40%), and 12 are too large in size; 16 of 18 have the right sign. This missed our marks. A search with twice the effort, from another seed, found a lower form, by over 0.02 J/m², in 0 of 40 bare films that keep their phase. The largest gain was 0.00 J/m², or 0% of their mean surface energy. The records give the forms so found, but a film with no such start may have missed as much."], "members": [{"member": "HfO2", "r²SCAN+rVV10": 252.1, "r²SCAN": 213.5, "PBEsol": 196.3, "LDA": 225.1, "one-shot HSE06": 188.7}, {"member": "ZrO2", "r²SCAN+rVV10": 232.5, "r²SCAN": 196.2, "PBEsol": 180.6, "LDA": 210.1, "one-shot HSE06": 176.8}, {"member": "Hf0.5Zr0.5O2", "r²SCAN+rVV10": 241.7, "r²SCAN": 204.2, "PBEsol": 188.0, "LDA": 217.3, "one-shot HSE06": 183.0}], "agreement": {"margin": 3.0, "all methods": {"on_each_member's_sign": {"agree": 3, "disagree": 0}, "on_each_pair's_order": {"agree": 3, "disagree": 0}}, "r²SCAN against r²SCAN+rVV10": {"on_each_member's_sign": {"agree": 3, "disagree": 0}, "on_each_pair's_order": {"agree": 3, "disagree": 0}, "mean_difference": -37.5, "mean_absolute_difference_as_percent_of_the_mean_size": 15.5, "mean_absolute_difference_in_changes_between_members_as_percent_of_their_mean_size": 11.7}, "PBEsol against r²SCAN+rVV10": {"on_each_member's_sign": {"agree": 3, "disagree": 0}, "on_each_pair's_order": {"agree": 3, "disagree": 0}, "mean_difference": -53.8, "mean_absolute_difference_as_percent_of_the_mean_size": 22.2, "mean_absolute_difference_in_changes_between_members_as_percent_of_their_mean_size": 19.9}, "LDA against r²SCAN+rVV10": {"on_each_member's_sign": {"agree": 3, "disagree": 0}, "on_each_pair's_order": {"agree": 3, "disagree": 0}, "mean_difference": -24.6, "mean_absolute_difference_as_percent_of_the_mean_size": 10.2, "mean_absolute_difference_in_changes_between_members_as_percent_of_their_mean_size": 23.5}, "one-shot HSE06 against r²SCAN+rVV10": {"on_each_member's_sign": {"agree": 3, "disagree": 0}, "on_each_pair's_order": {"agree": 3, "disagree": 0}, "mean_difference": -59.3, "mean_absolute_difference_as_percent_of_the_mean_size": 24.5, "mean_absolute_difference_in_changes_between_members_as_percent_of_their_mean_size": 39.3}}}, {"quantity": "the film's gap, in eV", "methods_and_checks": ["Single points, in VASP unless another code is named, on r²SCAN+rVV10 structures that the learned potential PET-MAD searched, at 0 K with static nuclei. One-shot HSE06 is HSE06's energy and levels on r²SCAN+rVV10's orbitals, without self-consistency. The crystals' ionisation energies in HSE06, one-shot or self-consistent, against 9 from photoemission on oxides and GaN: 7% off on average (our mark is 10%), and 3 are too large in size; the changes between them are 71% off (mark 50%), and 24 of 27 go the right way. This missed our marks. A search with twice the effort, from another seed, found a lower form, by over 0.02 J/m², in 0 of 40 bare films that keep their phase. The largest gain was 0.00 J/m², or 0% of their mean surface energy. The records give the forms so found, but a film with no such start may have missed as much. One-shot gaps are wider than self-consistent ones by 10% in TiO2, 32% in CeO2, and within 5% of them in our other compounds that had both."], "members": [{"member": "HfO2", "r²SCAN+rVV10": 4.13, "one-shot HSE06": 5.34}, {"member": "ZrO2", "r²SCAN+rVV10": 3.85, "one-shot HSE06": 5.03}, {"member": "Hf0.5Zr0.5O2", "r²SCAN+rVV10": 3.89, "one-shot HSE06": 5.09}], "agreement": {"margin": 0.05, "one-shot HSE06 against r²SCAN+rVV10": {"on_each_member's_sign": {"agree": 3, "disagree": 0}, "on_each_pair's_order": {"agree": 2, "disagree": 0, "too_close_to_tell": 1}, "mean_difference": 1.2, "mean_absolute_difference_as_percent_of_the_mean_size": 30.2, "mean_absolute_difference_in_changes_between_members_as_percent_of_their_mean_size": 10.7}}}, {"quantity": "the crystal's ionisation energy through the film's faces, as their mean, in eV", "methods_and_checks": ["Single points, in VASP unless another code is named, on r²SCAN+rVV10 structures that the learned potential PET-MAD searched, at 0 K with static nuclei. One-shot HSE06 is HSE06's energy and levels on r²SCAN+rVV10's orbitals, without self-consistency. The crystals' ionisation energies in HSE06, one-shot or self-consistent, against 9 from photoemission on oxides and GaN: 7% off on average (our mark is 10%), and 3 are too large in size; the changes between them are 71% off (mark 50%), and 24 of 27 go the right way. This missed our marks. A search with twice the effort, from another seed, found a lower form, by over 0.02 J/m², in 0 of 40 bare films that keep their phase. The largest gain was 0.00 J/m², or 0% of their mean surface energy. The records give the forms so found, but a film with no such start may have missed as much. One-shot gaps are wider than self-consistent ones by 10% in TiO2, 32% in CeO2, and within 5% of them in our other compounds that had both."], "members": [{"member": "HfO2", "r²SCAN+rVV10": 7.29, "one-shot HSE06": 8.02}, {"member": "ZrO2", "r²SCAN+rVV10": 7.17, "one-shot HSE06": 7.9}, {"member": "Hf0.5Zr0.5O2", "r²SCAN+rVV10": 7.22, "one-shot HSE06": 7.95}], "agreement": {"margin": 0.05, "one-shot HSE06 against r²SCAN+rVV10": {"on_each_member's_sign": {"agree": 3, "disagree": 0}, "on_each_pair's_order": {"agree": 2, "disagree": 0, "too_close_to_tell": 1}, "mean_difference": 0.73, "mean_absolute_difference_as_percent_of_the_mean_size": 10.1, "mean_absolute_difference_in_changes_between_members_as_percent_of_their_mean_size": 0.0}}}, {"quantity": "the mean strain of the free lattice, in per cent", "methods_and_checks": ["Single points, in VASP unless another code is named, on r²SCAN+rVV10 structures that the learned potential PET-MAD searched, at 0 K with static nuclei. One-shot HSE06 is HSE06's energy and levels on r²SCAN+rVV10's orbitals, without self-consistency. It hasn't been checked against measurements. A search with twice the effort, from another seed, found a lower form, by over 0.02 J/m², in 0 of 40 bare films that keep their phase. The largest gain was 0.00 J/m², or 0% of their mean surface energy. The records give the forms so found, but a film with no such start may have missed as much."], "members": [{"member": "HfO2", "r²SCAN+rVV10": -0.57}, {"member": "ZrO2", "r²SCAN+rVV10": -0.59}, {"member": "Hf0.5Zr0.5O2", "r²SCAN+rVV10": -0.58}]}]}